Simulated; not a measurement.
{"formula": "TiNiRuRh", "space_group": "Pmmm", "property": "plasma frequency and Fermi velocity", "method": {"name": "r²SCAN", "program": "The DFT code and BoltzTraP2 26.3.1", "known_error": "In our tests on 28 metals, its plasma frequencies missed the measured ones by 13% in the median and were mostly too high, most of all in the magnets Fe and FeSn, at 1.7 and 2.6 times the measured."}, "notes": ["BoltzTraP2 interpolated the bands from 595 irreducible k-points. The sums over the Fermi surface are at 300 K, without spin–orbit coupling. The plasma frequency is Drude's, unscreened. All electrons are taken to have one mean free path λ, which isn't calculated. Correlations that make electrons heavier are left out."], "values": {"plasma_frequency_eV": 5.72, "rms_fermi_velocity_1e5_m_per_s": 4.29, "resistivity_times_mean_free_path_1e-16_ohm_m2": 7.02, "lowest_plasma_frequency_eV": 5.15, "highest_plasma_frequency_eV": 5.99, "resistivity_times_mean_free_path_along_best_axis_1e-16_ohm_m2": 6.11, "resistivity_times_mean_free_path_along_worst_axis_1e-16_ohm_m2": 8.42}, "structure": {"cell": {"a": 3.591, "b": 3.796, "c": 3.852}, "sites": [["Ti", "1a", 0, 0, 0], ["Ni", "1g", 0, 0.5, 0.5], ["Ru", "1f", 0.5, 0.5, 0], ["Rh", "1d", 0.5, 0, 0.5]], "relaxed_in": "r²SCAN", "starting_structure": "a calculated one from the Alexandria database"}, "ground_state": {"method": "r²SCAN", "program": "dft", "energy_above_hull_meV_per_atom": 83, "magnetic_order": "none"}, "notes_on_the_results": {"notes": ["The plasma frequency is 5.99 eV along c, 5.98 along b and 5.15 along a, with a root mean square of 5.72. On their own k-mesh, these sums have 0.89 states per eV and atom at the Fermi level.", "The resistivity times λ is 6.11 × 10⁻¹⁶ Ω m² along b, 6.90 along c and 8.42 along a, with a harmonic mean of 7.02."]}, "run_times": {"this_property": ["r²SCAN single point with band energies, 3 runs (4 atoms, 864 k-points): from 9 s (bands at 320 k-points) to 13 s (bands at 595 k-points) on 4 vCPUs (Intel Xeon), summing to 33 s.", "BoltzTraP2, band interpolation and Boltzmann transport, 2 runs (4 atoms, 6 bands): 7 s (244 irreducible k-points) and 8 s (595 irreducible k-points) on 4 vCPUs (AMD EPYC).", "Together these used 3.2 vCPU-minutes."]}}